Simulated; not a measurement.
{"formula": "Zn2CrTa2O8", "space_group": "C2/c", "property": "band gap", "method": {"name": "HSE06, without phonons or spin–orbit coupling, but for the values that name the coupling", "program": "dft", "known_error": "In our tests on 44 magnetic insulators of 3d metals, HSE06 missed the measured gap, mostly an edge of absorption, by 0.7 eV on average, and was usually too wide."}, "notes": ["That is with the moments along c, and is only an estimate, since a magnet's band edges may be other states in the two methods.", "Coordinates of k are in the reciprocal axes of the conventional cell.", "The remaining notes are on the crystal's structure and ground state.", "r²SCAN+U can choose the wrong magnetic order, or give one to a crystal that really has none."], "values": {"band_gap_eV": 2.28, "gap_type": "indirect, but nearly direct", "valence_top_at": "zone-boundary point k = (1, 0, 0)", "conduction_bottom_at": "zone-boundary point k = (0, 0, 0.5)", "least_direct_gap_eV": 2.3, "least_direct_gap_at": "zone-boundary point k = (0, 0, 0.5)", "band_gap_with_spin_orbit_eV": 2.28, "sizes_of_the_largest_moments_within_atomic_spheres_μB": {"Cr": 3.11}}, "structure": {"cell": {"a": 19.23, "b": 5.931, "c": 5.204, "beta": 91.33}, "sites": [["Zn", "8f", 0.2205, 0.1525, 0.237], ["Cr", "4e", 0, 0.1457, 0.25], ["Ta", "8f", 0.1167, 0.3427, 0.7328], ["O", "8f", 0.0588, 0.1334, 0.5761], ["O", "8f", 0.072, 0.3864, 0.0639], ["O", "8f", 0.1812, 0.3977, 0.4358], ["O", "8f", 0.1932, 0.1452, 0.8647]], "relaxed_in": "r²SCAN+U (U = 1 eV on Cr)", "starting_structure": "a calculated one from the Materials Project"}, "ground_state": {"method": "r²SCAN+U", "program": "dft", "energy_above_hull_meV_per_atom": 76, "band_gap_eV": 1.0, "band_gap_with_spin_orbit_eV": 0.99, "magnetic_order": "antiferromagnetic"}, "notes_on_the_results": {"notes": ["Spin–orbit coupling doesn't change the gap in r²SCAN+U on this structure, and so is taken not to change HSE06's."]}, "run_times": {"this_property": ["HSE06 single point with band energies (26 atoms, 25 k-points, bands at 6 k-points, spin-polarised): 53 s on 16 vCPUs (AMD EPYC)."]}}